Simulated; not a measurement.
{"formula": "La2Mn2Se5", "space_group": "Ima2", "property": "relaxed structure and formation energy", "method": {"name": "r²SCAN+rVV10", "program": "dft"}, "notes": ["A learned potential took the relaxation's first steps, and DFT finished it. No distortion of lower symmetry was looked for, except any that an order of spins or orbitals brings, so the crystal may be unstable against one.", "The hull is built from a list of measured and predicted phases of these elements, in the same method. Most of those were relaxed by a learned potential and then loosely by DFT, which in a few left the potential's cell as it was.", "In our tests the cohesive energies of 22 transition metals missed by 0.4 eV per atom on average, and a compound carries its elements' errors in proportion.", "A label such as Mn1 counts that element's sites, in the structure's order.", "Our list of phases has no other structure of this formula, so none was compared.", "Its gap is called direct or indirect in the zone of the magnetic cell, which is twice as large as the crystal's primitive cell and folds its bands.", "Without a U, the gap in r²SCAN+rVV10 of a compound with moments on an open d shell can be several times too narrow.", "r²SCAN+rVV10 can choose the wrong magnetic order, or give one to a crystal that really has none."], "values": {"formation_energy_eV_per_atom": -1.621, "energy_above_hull_meV_per_atom": 102, "cohesive_energy_eV_per_atom": 4.83, "band_gap_eV": 0.81, "gap_is_direct": false, "least_direct_gap_eV": 1.04, "density_g_per_cm3": 5.46, "volume_Å3_per_atom": 26.43, "magnetic_order": "antiferromagnetic", "kind_of_order_is_decided_in_this_method": true, "net_moment_μB_per_formula_unit": 0.0, "dimensions_of_bonding": 3, "is_polar": true, "nearest_neighbours_Å": {"Mn–Se": 2.49, "La–Se": 2.91}, "neighbours": {"La": "7 Se at 2.91 to 3.28 Å, 2 Mn at 3.79 and 3.88 Å and 1 La at 3.90 Å [1 more Se at 4.02 Å]", "Mn1": "6 Se (2 at 2.56, 2 at 2.58 and 2 at 2.77 Å) [MnSe₆ octahedron, angles 84 to 102°]", "Mn2": "4 Se (2 at 2.49, 1 at 2.53 and 1 at 2.54 Å) [MnSe₄ tetrahedron]", "Se1": "2 Mn at 2.53 and 2.54 Å (112° apart) and 2 La at 2.99 Å", "Se2": "2 Mn at 2.56 and 2.58 Å (160° apart) and 4 La at 3.13 to 3.28 Å", "Se3": "2 Mn at 2.49 and 2.77 Å and 2 La at 2.91 and 3.05 Å"}, "lowest_mixture_of_other_formulas": [{"formula": "La2Se3", "space_group": "Pnma", "share_of_atoms": 0.556, "formation_energy_eV_per_atom": -2.356, "structure_is_by_analogy": true}, {"formula": "MnSe", "space_group": "P6_3/mmc", "share_of_atoms": 0.444, "formation_energy_eV_per_atom": -0.93, "structure_is_from": "the Materials Project"}], "energy_above_that_mixture_meV_per_atom": 102}, "structure": {"cell": {"a": 18.657, "b": 7.416, "c": 6.878}, "sites": [["La", "8c", 0.1029, 0.0456, 0], ["Mn", "4a", 0, 0, 0.4734], ["Mn", "4b", 0.25, 0.5871, 0.0491], ["Se", "4b", 0.25, 0.5935, 0.4186], ["Se", "8c", 0.0221, 0.7349, 0.2387], ["Se", "8c", 0.1438, 0.0811, 0.4278]], "relaxed_in": "r²SCAN+rVV10", "before_relaxation": {"source": "a calculated one from the Alexandria database", "space_group": "Ima2", "cell": {"a": 18.805, "b": 7.48, "c": 6.872}, "sites": [["La", "8c", 0.1024, 0.0494, 0], ["Mn", "4a", 0, 0, 0.4733], ["Mn", "4b", 0.25, 0.5912, 0.0468], ["Se", "4b", 0.25, 0.59, 0.419], ["Se", "8c", 0.0205, 0.7341, 0.2374], ["Se", "8c", 0.1438, 0.0794, 0.4255]]}}, "notes_on_the_results": {"notes": ["Through its 7 Se, La shares faces with 1 La and 2 Mn, edges with 2 La and 2 Mn, and corners with 7 La and 4 Mn. Through its 6 Se, Mn1 shares faces with 4 La, edges with 4 La, and corners with 6 Mn (Mn–Se–Mn 129 to 160°). Through its 4 Se, Mn2 shares corners with 8 La and 4 Mn (Mn–Se–Mn 112 to 129°).", "The formation energy is relative to double hcp La, antiferromagnetic δ-Mn (lower in r²SCAN+rVV10 than its usual form) and trigonal Se."], "on_the_method": {"known_error": "On compounds with a large volume per atom in our tests, it missed measured formation enthalpies by 0.06 eV per atom and volumes by 1.7% on average. Its competing phases and elements may have used any of our builds. Put on one zero, their energies agreed within 0.13 meV per atom in nine of ten, but about one magnetic run in fifty ended in another state."}}, "run_times": {"relaxation_and_ground_state": ["The learned potential PET-OMat, first guess at the structure, which DFT may not use (18 atoms): 9 s on 4 vCPUs (AMD EPYC).", "r²SCAN+rVV10 single point (18 atoms, 24 k-points, spin-polarised): 23 s on 4 vCPUs (AMD EPYC).", "r²SCAN+rVV10 single point, 12 runs (spin-polarised): from 23 s (18 atoms, 120 k-points, light settings) to 61 s (36 atoms, 48 k-points) on 16 vCPUs, summing to 8.1 min.", "r²SCAN+rVV10 relaxation, 2 runs (spin-polarised): 53 s (36 atoms, 24 k-points, 5 steps) and 67 s (18 atoms, 120 k-points, 6 steps) on 16 vCPUs (AMD EPYC).", "r²SCAN+rVV10 single point with band energies, 2 runs (36 atoms, 48 k-points, spin-polarised): 95 s (bands at 20 k-points) and 2.9 min (bands at 48 k-points) on 16 vCPUs (AMD EPYC).", "Together these used 3.9 vCPU-hours."]}}